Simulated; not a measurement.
{"material": "amorphous Hf₅₆Al₄₄ oxide", "family": "amorphous high-κ oxides", "design": {"base": "Al", "second": "Hf", "second_percent": 56, "third": null, "third_percent": 0, "fourth": null, "fourth_percent": 0, "nitrogen": 0}, "nominal_atomic_percent": {"Al": 15.83, "Hf": 20.14, "O": 64.03}, "method": "One cell of this glass, which learned potentials quenched from the melt and DFT then relaxed. One cell's values scatter about the glass's. Springs kept the hot anions from pairing. So fast a quench leaves more disorder than a real glass has, and the composition may really crystallise or unmix. VASP then calculated the cells in r²SCAN+rVV10 at one k-point, without spin. A cell counts as relaxed if no force is over 0.15 eV/Å. A learned potential proposes how the ions follow a strain or a field, and directions in which it slides are pinned. That can leave one cell's modulus a fifth too high. The moduli are Voigt's averages, an upper bound. Neighbours are counted within 1.32 times the cation's usual distance to its three nearest anions, and their means are over the cations. The mean bond length averages each kind of bond's median. The formation energy is from the elements' crystals and molecules, whose runs had their own cutoff and k-meshes, with no correction. The electrons' responses are plain r²SCAN's. The spectrum is of independent electrons on a finer mesh, with the empty bands raised by HSE06's shift. Tauc's line is fitted where α is 30,000 to 200,000 per cm, and no gap is given where it ends well below the cells' lowest transitions. The index is at 633 nm, from ε∞ in a finite field, with that spectrum's dispersion.", "check_against_measurements": {"summary": "Against measurements on dense films and bulk glasses of oxides and oxynitrides, this method's mean error, and its root-mean-square error in a change, were: density 1% low and 5% (45 cases); Young's modulus 18% low and 21% (29 cases); index 1% high and 3% (34 cases); dielectric constant κ 3% low and 37% (76 cases); Tauc gap 13% low and 23% (31 cases, and 1 with no value). Over amorphous materials of all sorts, they were 1% high and 2% for 50 bond lengths, and 1% high and 13% for 53 coordination numbers. No formation energy or thermal conductivity was compared.", "properties": {"density": {"bar": "met", "least_change_taken_as_resolved": "12%"}, "Young's modulus": {"bar": "missed, with an error in a change of 21% (23% among films), against a bar of 11% and 64% for predicting no change", "least_change_taken_as_resolved": "26%"}, "refractive index": {"bar": "missed, with an error in a change of 4.1% among films, against a bar of 3.5% and 19% for predicting no change", "least_change_taken_as_resolved": "7%"}, "dielectric constant κ": {"bar": "missed, with an error in a change of 37% (45% among films), against a bar of 15% and 90% for predicting no change", "least_change_taken_as_resolved": "57%"}, "Tauc gap": {"bar": "missed, with an error in a change of 23%, against a bar of 9% and 39% for predicting no change", "least_change_taken_as_resolved": "26%"}, "mean bond length": {"bar": "missed, with an error in a change of 2.7% among films, against a bar of 2% and 22% for predicting no change", "least_change_taken_as_resolved": "4%"}, "mean coordination number": {"bar": "missed, with an error in a change of 13% (15% among films), against a bar of 10% and 69% for predicting no change", "least_change_taken_as_resolved": "17%"}}}, "atoms_in_the_cell": {"Al": 16, "Hf": 20, "O": 64}, "density_g_per_cm3": 7.103, "youngs_modulus_gpa": 156.932, "mean_coordination": 5.556, "mean_bond_length_angstrom": 1.985, "formation_energy_ev_per_atom": -3.521, "bulk_modulus_gpa": 134.16, "shear_modulus_gpa": 60.125, "failures": [], "structure_from_the_learned_potential": {"cubic_cell_side_angstrom": 10.562, "positions_angstrom": {"Al": [[0.954, 1.951, 2.748], [1.156, 3.899, 5.722], [2.302, 5.553, 8.161], [2.696, 5.876, 3.513], [8.026, 9.944, 4.329], [6.579, 2.556, 5.073], [5.533, 4.834, 8.928], [4.183, 3.153, 7.06], [9.371, 2.318, 5.155], [2.227, 1.08, 6.856], [0.123, 10.38, 1.404], [4.401, 0.002, 8.277], [2.285, 1.631, 10.428], [6.096, 5.211, 5.855], [7.599, 0.527, 7.241], [9.097, 8.604, 7.017]], "Hf": [[10.21, 2.188, 8.173], [8.216, 5.15, 3.685], [4.436, 10.455, 5.197], [5.56, 2.223, 10.269], [0.745, 6.902, 5.936], [5.359, 4.441, 1.76], [2.504, 8.786, 2.615], [10.138, 7.362, 2.87], [2.171, 9.091, 9.648], [8.733, 5.117, 7.438], [4.508, 7.428, 7.457], [7.62, 10.346, 9.968], [5.273, 7.967, 0.207], [1.966, 4.608, 0.961], [5.817, 7.367, 3.498], [9.357, 7.91, 10.19], [0.452, 10.122, 4.959], [8.143, 2.088, 1.99], [5.647, 0.161, 2.456], [8.818, 4.755, 0.101]], "O": [[0.834, 5.218, 7.205], [5.83, 0.141, 0.432], [8.819, 6.183, 9.22], [7.177, 8.396, 10.503], [1.276, 2.348, 9.195], [4.134, 3.698, 0.284], [5.344, 3.609, 5.763], [6.187, 9.361, 4.314], [2.473, 10.392, 8.134], [5.103, 6.564, 9.237], [5.889, 2.34, 1.906], [2.037, 2.476, 1.451], [9.281, 6.56, 1.187], [0.604, 8.644, 1.656], [3.908, 4.93, 7.663], [10.051, 1.525, 1.808], [7.828, 4.852, 5.599], [8.534, 8.899, 8.595], [1.45, 6.181, 2.278], [1.996, 5.355, 5.017], [9.059, 3.696, 8.882], [6.691, 5.287, 7.618], [9.284, 9.869, 0.461], [9.969, 3.45, 6.416], [4.276, 8.901, 9.117], [3.683, 7.36, 3.547], [0.016, 4.194, 0.739], [4.174, 1.255, 6.869], [8.835, 0.813, 8.478], [0.583, 8.042, 9.373], [3.869, 1.166, 9.761], [1.264, 8.11, 4.246], [3.788, 10.252, 3.207], [7.698, 1.82, 0.072], [7.634, 0.287, 2.764], [1.157, 0.139, 2.989], [5.348, 3.075, 8.454], [1.483, 0.073, 0.219], [9.457, 8.944, 3.938], [0.22, 8.851, 6.508], [2.524, 7.206, 7.346], [8.012, 9.724, 6.171], [9.381, 0.689, 4.582], [2.419, 0.056, 5.381], [3.195, 8.409, 0.781], [2.403, 2.902, 6.541], [6.539, 4.354, 10.398], [0.518, 2.847, 4.236], [5.486, 6.404, 1.519], [7.726, 1.947, 6.257], [3.49, 4.64, 2.574], [6.088, 5.169, 3.759], [7.841, 7.069, 3.323], [7.967, 4.182, 1.897], [8.049, 2.915, 4.005], [10.062, 5.903, 4.299], [5.409, 6.826, 5.713], [5.582, 8.757, 2.055], [9.332, 6.895, 6.653], [6.257, 0.332, 8.395], [5.596, 1.305, 4.378], [2.174, 5.552, 9.86], [4.743, 9.3, 6.77], [0.424, 1.06, 6.616]]}}, "structure_relaxed_by_dft": {"cubic_cell_side_angstrom": 10.552, "positions_angstrom": {"Al": [[0.958, 1.951, 2.744], [1.151, 3.91, 5.713], [2.294, 5.558, 8.155], [2.703, 5.864, 3.51], [8.015, 9.93, 4.32], [6.584, 2.562, 5.079], [5.513, 4.831, 8.927], [4.174, 3.159, 7.046], [9.377, 2.31, 5.153], [2.22, 1.082, 6.841], [0.129, 10.363, 1.392], [4.394, 10.551, 8.26], [2.281, 1.614, 10.408], [6.081, 5.212, 5.835], [7.595, 0.528, 7.242], [9.089, 8.597, 7.01]], "Hf": [[10.199, 2.193, 8.155], [8.213, 5.138, 3.684], [4.436, 10.447, 5.196], [5.564, 2.215, 10.247], [0.749, 6.908, 5.936], [5.363, 4.432, 1.761], [2.501, 8.771, 2.611], [10.126, 7.348, 2.869], [2.17, 9.063, 9.618], [8.711, 5.115, 7.428], [4.522, 7.41, 7.466], [7.615, 10.334, 9.966], [5.263, 7.972, 0.223], [1.978, 4.594, 0.958], [5.818, 7.363, 3.498], [9.323, 7.889, 10.18], [0.452, 10.116, 4.943], [8.138, 2.076, 1.999], [5.629, 0.173, 2.453], [8.805, 4.742, 0.099]], "O": [[0.83, 5.222, 7.199], [5.823, 0.132, 0.426], [8.794, 6.172, 9.208], [7.177, 8.381, 10.502], [1.28, 2.352, 9.179], [4.127, 3.714, 0.273], [5.337, 3.607, 5.754], [6.182, 9.353, 4.322], [2.467, 10.388, 8.123], [5.086, 6.551, 9.259], [5.887, 2.335, 1.894], [2.041, 2.465, 1.44], [9.265, 6.542, 1.189], [0.604, 8.633, 1.665], [3.901, 4.94, 7.653], [10.047, 1.512, 1.805], [7.809, 4.834, 5.595], [8.508, 8.895, 8.583], [1.455, 6.175, 2.28], [1.999, 5.36, 5.017], [9.049, 3.693, 8.869], [6.661, 5.307, 7.609], [9.276, 9.852, 0.462], [9.959, 3.46, 6.407], [4.286, 8.893, 9.106], [3.686, 7.348, 3.535], [0.02, 4.183, 0.748], [4.17, 1.259, 6.862], [8.837, 0.812, 8.478], [0.558, 8.046, 9.35], [3.869, 1.16, 9.752], [1.266, 8.098, 4.243], [3.787, 10.234, 3.213], [7.693, 1.816, 0.08], [7.619, 0.273, 2.756], [1.169, 0.136, 2.978], [5.33, 3.077, 8.442], [1.477, 0.058, 0.202], [9.448, 8.929, 3.937], [0.216, 8.851, 6.5], [2.528, 7.215, 7.357], [8.008, 9.724, 6.165], [9.367, 0.689, 4.562], [2.415, 0.051, 5.377], [3.193, 8.403, 0.773], [2.397, 2.906, 6.535], [6.529, 4.336, 10.388], [0.521, 2.845, 4.233], [5.493, 6.399, 1.526], [7.734, 1.95, 6.262], [3.494, 4.626, 2.578], [6.084, 5.162, 3.765], [7.84, 7.058, 3.325], [7.956, 4.168, 1.896], [8.047, 2.908, 4.002], [10.054, 5.883, 4.302], [5.408, 6.834, 5.698], [5.59, 8.755, 2.062], [9.321, 6.889, 6.646], [6.246, 0.351, 8.393], [5.606, 1.307, 4.377], [2.165, 5.563, 9.854], [4.733, 9.286, 6.77], [0.413, 1.071, 6.587]]}}, "run_times": ["melt and quench on the learned potential PET-MAD-S 1.6, 6 runs (100 to 103 atoms): 4,019 to 4,903 s each on 4 vCPUs (Intel Xeon).", "r²SCAN+rVV10 relaxation in VASP, 6 runs (100 to 103 atoms): 232 to 485 s each on 16 vCPUs (AMD EPYC, Intel Xeon).", "r²SCAN response to a field in VASP, 4 runs (100 to 103 atoms): 766 to 1,653 s each on 16 vCPUs (AMD EPYC, Intel Xeon).", "r²SCAN+rVV10 force constants in VASP, 4 runs (100 to 103 atoms): 515 to 827 s each on 16 vCPUs (AMD EPYC, Intel Xeon).", "r²SCAN+rVV10 elastic constants in VASP, 6 runs (100 to 103 atoms): 650 to 1,843 s each on 16 vCPUs (AMD EPYC, Intel Xeon).", "HSE06 levels in VASP, 4 runs (100 to 103 atoms): 132 to 432 s each on 16 vCPUs (AMD EPYC, Intel Xeon).", "r²SCAN optical spectrum in VASP, 4 runs (100 to 103 atoms): 606 to 809 s each on 16 vCPUs (AMD EPYC)."]}